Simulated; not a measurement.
{"formula": "CaGa4O7", "space_group": "C2/c", "property": "Seebeck coefficient against doping and temperature", "of": {"carriers": "electrons"}, "method": {"name": "Boltzmann equation at a constant relaxation time, on r²SCAN's bands with spin–orbit coupling", "program": "The DFT code and BoltzTraP2 26.3.1"}, "notes": ["BoltzTraP2 interpolated the bands from 192 k-points that symmetry leaves distinct, and misses further points near the edges by about 1 meV.", "Each mass is that of one parabolic band with as many electrons and the same conductivity or Seebeck coefficient.", "The values without an axis are for grains of all orientations side by side. In so low a symmetry the axes are the conductivity's principal ones, which are found anew at each doping and temperature.", "While one sign of carrier conducts, the coefficient depends on how the relaxation time changes with energy, and not on its length. The second set of values has scattering in proportion to the density of states, which in doped crystals missed measurements by more, nearly always falling short, and sometimes had the wrong sign.", "The highest power factor is sought among the dopings of 10¹⁷ to 10²¹ per cm³ that give the coefficient the carriers' own sign, and leave the Fermi level within 0.5 eV of the gap.", "Doping only moves the Fermi level in the static crystal's bands, which is crude at 10²¹ per cm³. Phonon drag and polarons are left out, and whether the crystal can be so doped or so heated isn't calculated.", "The remaining notes are on the crystal's structure and ground state.", "The gap in r²SCAN is typically 20 to 30% too narrow, by our tests."], "caution": "Some of these results are doubtful; see the notes after them.", "structure": {"cell": {"a": 13.113, "b": 9.119, "c": 5.617, "beta": 104.78}, "sites": [["Ca", "4e", 0, 0.2066, 0.25], ["Ga", "8f", 0.121, 0.4365, 0.7447], ["Ga", "8f", 0.16, 0.0852, 0.8134], ["O", "4e", 0, 0.464, 0.25], ["O", "8f", 0.1136, 0.25, 0.6355], ["O", "8f", 0.1141, 0.0659, 0.0935], ["O", "8f", 0.1929, 0.4384, 0.0801]], "relaxed_in": "r²SCAN", "starting_structure": "a measured one from the Crystallography Open Database"}, "values": {"net_doping_per_cm3": [1e+18, 1e+19, 1e+20, 1e+21], "seebeck_coefficient_microvolt_per_K": {"300 K": [-366, -180, -53, null], "600 K": [-457, -263, -99, null], "900 K": [-510, -314, -138, null]}, "seebeck_coefficient_with_scattering_by_density_of_states_microvolt_per_K": {"300 K": [-317, -139, -32, null], "600 K": [-407, -216, -65, null], "900 K": [-460, -265, -96, null]}, "seebeck_coefficient_by_axis_microvolt_per_K": {"best conducting": {"300 K": [-366, -179, -52, null], "600 K": [-456, -262, -99, null], "900 K": [-510, -314, -137, null]}, "second": {"300 K": [-367, -180, -53, null], "600 K": [-457, -263, -100, null], "900 K": [-511, -315, -138, null]}, "third": {"300 K": [-367, -180, -53, null], "600 K": [-457, -263, -100, null], "900 K": [-511, -315, -138, null]}}, "conductivity_over_relaxation_time_1e18_per_ohm_m_s": {"300 K": [0.074, 0.74, 6.9, null], "600 K": [0.072, 0.72, 6.8, null], "900 K": [0.07, 0.69, 6.7, null]}, "conductivity_over_relaxation_time_by_axis_1e18_per_ohm_m_s": {"best conducting": {"300 K": [0.077, 0.76, 7.1, null], "600 K": [0.074, 0.74, 7.0, null], "900 K": [0.072, 0.71, 6.8, null]}, "second": {"300 K": [0.074, 0.73, 6.9, null], "600 K": [0.072, 0.71, 6.8, null], "900 K": [0.07, 0.69, 6.7, null]}, "third": {"300 K": [0.072, 0.72, 6.7, null], "600 K": [0.07, 0.7, 6.6, null], "900 K": [0.068, 0.68, 6.5, null]}}, "fermi_level_above_the_conduction_band_bottom_eV": {"300 K": [-0.04, 0.03, 0.2, null], "600 K": [-0.14, -0.02, 0.19, null], "900 K": [-0.27, -0.08, 0.17, null]}, "conductivity_mass_in_electron_masses": {"300 K": [0.38, 0.38, 0.41, null], "600 K": [0.39, 0.39, 0.41, null], "900 K": [0.4, 0.41, 0.42, null]}, "seebeck_mass_in_electron_masses": {"300 K": [0.37, 0.37, 0.38, null], "600 K": [0.38, 0.38, 0.39, null], "900 K": [0.38, 0.38, 0.39, null]}, "highest_power_factor_over_relaxation_time_1e10_W_per_m_K2_s": {"300 K": 2.5, "600 K": 7.0, "900 K": 13}, "doping_at_that_power_factor_per_cm3": {"300 K": 2e+19, "600 K": 6e+19, "900 K": 1e+20}, "seebeck_coefficient_at_that_power_factor_microvolt_per_K": {"300 K": -129, "600 K": -131, "900 K": -135}, "gap_of_these_bands_eV": 3.33}, "ground_state": {"method": "r²SCAN", "program": "dft", "energy_above_hull_meV_per_atom": 0, "magnetic_order": "none"}, "notes_on_the_results": {"notes": ["The bands have a gap of 3.33 eV, against a gap of 3.33 eV without spin–orbit coupling.", "Within 0.3 eV of their bottom, the conduction bands have minima at Γ (one valley).", "A null Seebeck coefficient at one doping is where the Fermi level would lie over 0.5 eV beyond the gap, which wasn't calculated."], "on_the_method": {"known_error": "In our only tests with gaps over 1 eV in r²SCAN, on three oxides and TiCoSb, whose gaps reach 2.2 eV, it fell short of all 14 measured coefficients, typically by a third."}}, "run_times": {"this_property": ["r²SCAN+SOC single point with band energies, 3 runs (24 atoms, 32 k-points): from 34 s (bands at 42 k-points) to 1.8 min (bands at 140 k-points) on 16 vCPUs (AMD EPYC), summing to 3.1 min.", "BoltzTraP2, band interpolation and Boltzmann transport (24 atoms, 14 bands, 192 irreducible k-points): 6 s on 4 vCPUs (AMD EPYC).", "BoltzTraP2, band interpolation and search for valleys (24 atoms, 14 bands, 192 irreducible k-points): 3 s on 4 vCPUs (AMD EPYC).", "Together these used 50 vCPU-minutes."]}}